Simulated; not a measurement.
{"formula": "BiAuS2", "space_group": "R-3m", "property": "lattice thermal conductivity", "of": {"temperature_K": 300}, "method": {"name": "harmonic phonons by finite displacements in r²SCAN+rVV10", "program": "Our DFT code for the forces and phonopy 4.13 for the interpolation, with our own scripts for the force constants and sums", "known_error": "In our tests of r²SCAN, 11 of 136 crystals with a measured structure had an imaginary mode, and in 7 crystals whose lowest mode was at 20i to 73i cm⁻¹, VASP's lay within 9 cm⁻¹ of it."}, "notes": ["Wavevectors q are in the reciprocal axes of the conventional cell.", "The vibrations are calculated without spin–orbit coupling, which can shift them with such heavy atoms.", "The remaining notes are on the crystal's structure and ground state.", "Without spin–orbit coupling, the gap in r²SCAN+rVV10 of a compound of Pb, Bi or Po can be far wider than the real one, as it is in PbTe and Bi₂Te₃.", "With spin–orbit coupling a gap in r²SCAN+rVV10 is usually too narrow, so it needn't be nearer the real one than the gap without."], "caution": "The crystal's structure or ground state is in some doubt; see the notes after the results.", "structure": {"cell": {"a": 4.165, "c": 22.36}, "sites": [["Bi", "3a", 0, 0, 0], ["Au", "3b", 0, 0, 0.5], ["S", "6c", 0, 0, 0.3987]], "relaxed_in": "r²SCAN+rVV10", "starting_structure": "a calculated one from the Alexandria database"}, "values": {"conductivity_W_per_m_K": null}, "ground_state": {"method": "r²SCAN+rVV10", "program": "our DFT code", "energy_above_hull_meV_per_atom": 91, "magnetic_order": "none"}, "notes_on_the_results": {"notes": ["No conductivity was calculated, since the Boltzmann equation needs every phonon to be real.", "There are imaginary modes at 3 of the 8 wavevectors that were calculated. The lowest calculated mode is 11i cm⁻¹ at q = (0, 1/2, 1). It has 89% of its kinetic energy on Au, and moves the atoms mostly perpendicular to c. Au moves furthest. So the crystal would probably distort at 0 K, unless zero-point motion prevents it. Heat can make such a structure stable, which harmonic phonons can't show.", "The remaining notes are on the crystal's structure and ground state.", "Another structure of this formula, one built by analogy with a form of AgBiS₂, in space group P3_221, lies 36 meV per atom below the crystal."]}, "run_times": {"this_property": ["Our DFT code, r²SCAN+rVV10 single point, 7 runs (4 atoms, 256 k-points): 7 to 50 s each on 4 vCPUs (Intel Xeon), summing to 2.3 min.", "Our DFT code, r²SCAN+rVV10 single point, 27 runs: from 6 s (8 atoms, 128 k-points) to 50 s (16 atoms, 64 k-points) on 16 vCPUs (Intel Xeon), summing to 7.7 min.", "Our DFT code, r²SCAN DFPT permittivity and Born charges with their ground state (4 atoms, 196 k-points, further k-points of its own for the field's response): 44 s on 4 vCPUs (Intel Xeon).", "phonopy, phonon spectrum and thermal properties from given force constants (4 atoms): 2 s on 4 vCPUs (AMD EPYC).", "phonopy, phonon density of states from given force constants (4 atoms): 3 s on 4 vCPUs (AMD EPYC).", "Together these used 2.3 vCPU-hours."]}}